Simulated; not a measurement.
{"formula": "ScTiIrO6", "space_group": "P-31c", "property": "infrared spectrum", "method": {"name": "PBEsol+U (U = 2.5 eV on Ir), from the harmonic vibrations at Γ and the Born charges", "program": "dft", "known_error": "In our tests of r²SCAN on 200 measured infrared and Raman lines of 41 crystals, half of the frequencies were within 1.6% and nine in ten within 7%, soft ones worst, but no intensity was compared with a measurement; none of those tests was on a magnet or was in PBEsol+U."}, "notes": ["By symmetry, the optical modes are 25A′ + 26A″, seen in both Raman and infrared spectra.", "Only a few kinds of bond are examined in naming a mode's motion, so it may also stretch others.", "The lines are at their harmonic, transverse frequencies. Stability away from Γ wasn't calculated. Intensities are areas, averaged over directions and for a mole of the formula as it's written. A relative one has the largest as 100. Brackets give the direction of the field that is absorbed. Only the main shares of the kinetic energy are given.", "The remaining notes are on the crystal's structure and ground state.", "The magnetic orders were compared without spin–orbit coupling, which is strong on Ir, and can change which is lowest.", "r²SCAN can choose the wrong magnetic order, or give one to a crystal that really has none."], "caution": "Some of these results are doubtful; see the notes after them.", "structure": {"cell": {"a": 5.027, "c": 9.184}, "sites": [["Sc", "2b", 0, 0, 0], ["Ti", "2c", "1/3", "2/3", 0.25], ["Ir", "2d", "2/3", "1/3", 0.25], ["O", "12i", 0.0004, 0.3446, 0.1343]], "relaxed_in": "r²SCAN", "starting_structure": "a calculated one from the Alexandria database"}, "values": {"infrared_active_lines": 51, "strongest_line_cm-1": 395, "its_intensity_km_per_mol": 1895, "total_intensity_km_per_mol": 13736, "highest_polar_longitudinal_frequency_cm-1": 727, "lines": [{"frequency_cm-1": 100, "symmetry": "A″ (∥ b)", "relative_intensity": 2, "raman_active": true, "kinetic_energy": "Ir 65%, O 20%"}, {"frequency_cm-1": 102, "symmetry": "A′ (⊥ b)", "relative_intensity": 1, "raman_active": true, "kinetic_energy": "Ir 63%, O 23%"}, {"frequency_cm-1": 107, "symmetry": "A″ (∥ b)", "relative_intensity": 2, "raman_active": true, "kinetic_energy": "Ir 73%"}, {"frequency_cm-1": 131, "symmetry": "A′ (⊥ b)", "relative_intensity": 4, "raman_active": true, "kinetic_energy": "Ti 60%, Ir 29%"}, {"frequency_cm-1": 156, "symmetry": "A″ (∥ b)", "relative_intensity": 4, "raman_active": true, "kinetic_energy": "Ti 59%, O 21%"}, {"frequency_cm-1": 172, "symmetry": "A′ (⊥ b)", "relative_intensity": 28, "raman_active": true, "kinetic_energy": "Sc 47%, Ti 36%"}, {"frequency_cm-1": 179, "symmetry": "A″ (∥ b)", "relative_intensity": 22, "raman_active": true, "kinetic_energy": "Sc 51%, Ti 33%"}, {"frequency_cm-1": 203, "symmetry": "A′ (⊥ b)", "relative_intensity": 13, "raman_active": true, "kinetic_energy": "O 65%, Sc 19%"}, {"frequency_cm-1": 206, "symmetry": "A″ (∥ b)", "relative_intensity": 2, "raman_active": true, "kinetic_energy": "O 44%, Ti 37%"}, {"frequency_cm-1": 219, "symmetry": "A′ (⊥ b)", "relative_intensity": 37, "raman_active": true, "kinetic_energy": "Sc 51%, O 35%"}, {"frequency_cm-1": 226, "symmetry": "A″ (∥ b)", "relative_intensity": 8, "raman_active": true, "kinetic_energy": "O 42%, Sc 28%, Ti 20%"}, {"frequency_cm-1": 232, "symmetry": "A′ (⊥ b)", "relative_intensity": 6, "raman_active": true, "kinetic_energy": "Sc 58%, O 25%"}, {"frequency_cm-1": 245, "symmetry": "A′ (⊥ b)", "relative_intensity": 6, "raman_active": true, "kinetic_energy": "O 53%, Ti 22%, Sc 19%"}, {"frequency_cm-1": 245, "symmetry": "A″ (∥ b)", "relative_intensity": 24, "raman_active": true, "kinetic_energy": "Sc 49%, O 40%"}, {"frequency_cm-1": 276, "symmetry": "A″ (∥ b)", "relative_intensity": 49, "raman_active": true, "kinetic_energy": "O 65%, Ti 20%"}, {"frequency_cm-1": 277, "symmetry": "A′ (⊥ b)", "relative_intensity": 18, "raman_active": true, "kinetic_energy": "O 76%, Ti 15%"}, {"frequency_cm-1": 281, "symmetry": "A″ (∥ b)", "relative_intensity": 1, "raman_active": true, "kinetic_energy": "O 60%, Sc 30%"}, {"frequency_cm-1": 293, "symmetry": "A′ (⊥ b)", "relative_intensity": 33, "raman_active": true, "kinetic_energy": "O 60%, Sc 21%, Ti 18%"}, {"frequency_cm-1": 307, "symmetry": "A″ (∥ b)", "relative_intensity": 0, "raman_active": true, "kinetic_energy": "Sc 62%, O 30%"}, {"frequency_cm-1": 310, "symmetry": "A′ (⊥ b)", "relative_intensity": 10, "raman_active": true, "kinetic_energy": "O 71%"}, {"frequency_cm-1": 316, "symmetry": "A″ (∥ b)", "relative_intensity": 4, "raman_active": true, "kinetic_energy": "O 78%"}, {"frequency_cm-1": 319, "symmetry": "A′ (⊥ b)", "relative_intensity": 20, "raman_active": true, "kinetic_energy": "O 47%, Sc 31%, Ti 17%"}, {"frequency_cm-1": 326, "symmetry": "A″ (∥ b)", "relative_intensity": 0, "raman_active": true, "kinetic_energy": "O 79%"}, {"frequency_cm-1": 329, "symmetry": "A′ (⊥ b)", "relative_intensity": 0, "raman_active": true, "kinetic_energy": "O 61%, Ir 18%, Ti 15%"}, {"frequency_cm-1": 332, "symmetry": "A″ (∥ b)", "relative_intensity": 0, "raman_active": true, "kinetic_energy": "O 51%, Ti 23%"}, {"frequency_cm-1": 347, "symmetry": "A″ (∥ b)", "relative_intensity": 0, "raman_active": true, "kinetic_energy": "O 96%"}, {"frequency_cm-1": 381, "symmetry": "A′ (⊥ b)", "relative_intensity": 0, "raman_active": true, "kinetic_energy": "O 98%"}, {"frequency_cm-1": 395, "symmetry": "A′ (⊥ b)", "relative_intensity": 100, "raman_active": true, "kinetic_energy": "O 91%", "motion": "stretches Ti–O"}, {"frequency_cm-1": 396, "symmetry": "A′ (⊥ b)", "relative_intensity": 16, "raman_active": true, "kinetic_energy": "O 92%", "motion": "stretches Ti–O"}, {"frequency_cm-1": 402, "symmetry": "A″ (∥ b)", "relative_intensity": 57, "raman_active": true, "kinetic_energy": "O 93%", "motion": "stretches Ti–O"}, {"frequency_cm-1": 410, "symmetry": "A″ (∥ b)", "relative_intensity": 7, "raman_active": true, "kinetic_energy": "O 95%", "motion": "stretches Ti–O"}, {"frequency_cm-1": 427, "symmetry": "A″ (∥ b)", "relative_intensity": 20, "raman_active": true, "kinetic_energy": "O 95%", "motion": "stretches Ti–O"}, {"frequency_cm-1": 439, "symmetry": "A′ (⊥ b)", "relative_intensity": 13, "raman_active": true, "kinetic_energy": "O 92%", "motion": "stretches Ti–O"}, {"frequency_cm-1": 475, "symmetry": "A′ (⊥ b)", "relative_intensity": 2, "raman_active": true, "kinetic_energy": "O 97%", "motion": "stretches Ti–O"}, {"frequency_cm-1": 480, "symmetry": "A″ (∥ b)", "relative_intensity": 0, "raman_active": true, "kinetic_energy": "O 98%", "motion": "stretches Ti–O"}, {"frequency_cm-1": 494, "symmetry": "A′ (⊥ b)", "relative_intensity": 26, "raman_active": true, "kinetic_energy": "O 91%", "motion": "stretches Ti–O"}, {"frequency_cm-1": 500, "symmetry": "A″ (∥ b)", "relative_intensity": 54, "raman_active": true, "kinetic_energy": "O 90%", "motion": "stretches Ti–O"}, {"frequency_cm-1": 554, "symmetry": "A′ (⊥ b)", "relative_intensity": 2, "raman_active": true, "kinetic_energy": "O 98%", "motion": "stretches Ir–O"}, {"frequency_cm-1": 562, "symmetry": "A″ (∥ b)", "relative_intensity": 1, "raman_active": true, "kinetic_energy": "O 97%", "motion": "stretches Ir–O"}, {"frequency_cm-1": 562, "symmetry": "A′ (⊥ b)", "relative_intensity": 43, "raman_active": true, "kinetic_energy": "O 89%", "motion": "stretches Ir–O"}, {"frequency_cm-1": 577, "symmetry": "A′ (⊥ b)", "relative_intensity": 17, "raman_active": true, "kinetic_energy": "O 93%", "motion": "stretches Ir–O"}, {"frequency_cm-1": 579, "symmetry": "A″ (∥ b)", "relative_intensity": 17, "raman_active": true, "kinetic_energy": "O 93%", "motion": "stretches Ir–O"}, {"frequency_cm-1": 593, "symmetry": "A″ (∥ b)", "relative_intensity": 4, "raman_active": true, "kinetic_energy": "O 93%", "motion": "stretches Ir–O"}, {"frequency_cm-1": 598, "symmetry": "A″ (∥ b)", "relative_intensity": 15, "raman_active": true, "kinetic_energy": "O 98%", "motion": "stretches Ir–O"}, {"frequency_cm-1": 598, "symmetry": "A′ (⊥ b)", "relative_intensity": 8, "raman_active": true, "kinetic_energy": "O 93%", "motion": "stretches Ir–O"}, {"frequency_cm-1": 619, "symmetry": "A′ (⊥ b)", "relative_intensity": 23, "raman_active": true, "kinetic_energy": "O 92%", "motion": "stretches Ir–O"}, {"frequency_cm-1": 640, "symmetry": "A′ (⊥ b)", "relative_intensity": 2, "raman_active": true, "kinetic_energy": "O 96%"}, {"frequency_cm-1": 645, "symmetry": "A″ (∥ b)", "relative_intensity": 0, "raman_active": true, "kinetic_energy": "O 96%"}, {"frequency_cm-1": 657, "symmetry": "A″ (∥ b)", "relative_intensity": 0, "raman_active": true, "kinetic_energy": "O 96%", "motion": "stretches Ir–O"}, {"frequency_cm-1": 713, "symmetry": "A′ (⊥ b)", "relative_intensity": 0, "raman_active": true, "kinetic_energy": "O 100%", "motion": "stretches Ir–O"}, {"frequency_cm-1": 727, "symmetry": "A″ (∥ b)", "relative_intensity": 0, "raman_active": true, "kinetic_energy": "O 86%", "motion": "stretches Ir–O"}]}, "ground_state": {"method": "r²SCAN", "program": "dft", "energy_above_hull_meV_per_atom": 74, "magnetic_order": "antiferromagnetic", "kind_of_order_is_decided_in_this_method": false}, "notes_on_the_results": {"notes": ["In r²SCAN the gap is under 0.3 eV, so the crystal was relaxed again in PBEsol+U, with a U of 2.5 eV on Ir. These results are for that crystal, and the structure that is given is the one from which it began. The new cell is 0.9% smaller, with the space group Cc, and its gap on the k-mesh is 0.48 eV. Any axes, sites and symmetries in these results are that group's.", "The Born charges, as means over directions and each element's atoms, are 4.89 for Sc, 5.95 for Ti, 4.33 for Ir and −2.53 for O. A line's dipole needn't follow from the mean Born charges, since their principal values run from 3.87 to 6.11 for Sc, from 2.58 to 8.33 for Ti, from 3.09 to 6.72 for Ir and from −4.56 to −0.75 for O.", "Spin–orbit coupling closes the gap in r²SCAN, so these values, which leave it out, may be far off.", "The remaining notes are on the crystal's structure and ground state.", "The magnetic order is undecided, since the lowest states are too close to rank with confidence.", "The Ir ions lie on a symmetry axis and, by a rough count from the net moment, may have their d level partly filled, and no run started from a Jahn–Teller distortion that alternates from ion to ion. So r²SCAN could have missed a gap that needs such a distortion, or an order of the orbitals or charges.", "Without a U, the gap in r²SCAN of a compound with moments on an open d shell can be several times too narrow.", "By the formula's charges, its Ir has four 5d electrons, and in an octahedron spin–orbit coupling usually leaves such an ion with no moment (J = 0). So the real crystal may well have no moments on Ir, and no order of them. In our tests K₂OsBr₆ and Ba₂YIrO₆ kept their moments even with the coupling, though both are really non-magnetic (Warzanowski et al., doi:10.1103/PhysRevB.108.125120, 2023; and Hammerath et al., arXiv:1707.06027, 2017)."]}, "run_times": {"this_property": ["r²SCAN+U single point (18 atoms, 48 k-points, spin-polarised): 12 s on 4 vCPUs (Intel Xeon).", "r²SCAN+U single point (18 atoms, 600 k-points, spin-polarised): 35 s on 16 vCPUs (Intel Xeon).", "r²SCAN+U relaxation, 2 runs (18 atoms, spin-polarised): 24 s (256 k-points, 2 steps) and 29 s (144 k-points, 5 steps) on 16 vCPUs (Intel Xeon).", "PBEsol+U single point, 14 runs (18 atoms, spin-polarised): from 26 s to 1.7 min (both of those: 48 k-points) on 4 vCPUs (Intel Xeon), summing to 13 min.", "PBEsol+U single point (18 atoms, 240 k-points, spin-polarised): 49 s on 16 vCPUs (Intel Xeon).", "PBEsol+U search for the lowest filling of the orbitals, 3 runs (18 atoms, 18 k-points, spin-polarised, light settings): 37 s to 3.8 min each on 4 vCPUs (Intel Xeon), summing to 6.8 min.", "PBEsol+U relaxation, 4 runs (18 atoms, spin-polarised): from 35 s (180 k-points, 2 steps) to 2.1 min (144 k-points, 12 steps) on 16 vCPUs (Intel Xeon), summing to 5.2 min.", "PBEsol+U single point with band energies, 3 runs (18 atoms, 180 k-points, spin-polarised): from 47 s (bands at 17 k-points) to 1.7 min (bands at 368 k-points) on 16 vCPUs (Intel Xeon), summing to 3.6 min.", "PBEsol+U DFPT Γ-point phonons, permittivity and Born charges with their ground state (18 atoms, 180 k-points, further k-points of its own for the field's response, spin-polarised): 17 min on 16 vCPUs (Intel Xeon).", "Together these used 9.0 vCPU-hours."]}}